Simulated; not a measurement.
{"formula": "Y2ScIn3", "space_group": "P4/mmm", "property": "relaxed structure and formation energy", "method": {"name": "r²SCAN", "program": "dft", "known_error": "On alloys and other crystals with few anions or none in our tests, it missed measured formation enthalpies by 0.05 eV per atom and volumes by 1.5% on average. Its competing phases and elements may have used any of our builds. Put on one zero, their energies agreed within 0.13 meV per atom in nine of ten, but about one magnetic run in fifty ended in another state."}, "notes": ["DFT took every step of the relaxation. No distortion of lower symmetry was looked for, except any that an order of spins or orbitals brings, so the crystal may be unstable against one.", "The hull is built from a list of measured and predicted phases of these elements, in the same method. Most of those were relaxed by a learned potential and then loosely by DFT, which in a few left the potential's cell as it was.", "In our tests the cohesive energies of 22 transition metals missed by 0.4 eV per atom on average, and a compound carries its elements' errors in proportion.", "The states at the Fermi level are averaged over about 0.1 eV.", "A label such as In1 counts that element's sites, in the structure's order.", "The formation energy is relative to hcp Y (ferromagnetic in r²SCAN, unlike the real metal; the moments lower that metal by about 40 meV per Y atom), hcp Sc (ferromagnetic in r²SCAN, unlike the real metal; the moments lower that metal by about 40 meV per Sc atom) and tetragonal In.", "Our list of phases has no other structure of this formula, so none was compared."], "caution": "Some of these results are doubtful; see the notes after them.", "values": {"formation_energy_eV_per_atom": -0.568, "energy_above_hull_meV_per_atom": 31, "cohesive_energy_eV_per_atom": 3.81, "band_gap_eV": 0.0, "states_at_fermi_level_per_eV_per_atom": 0.53, "unenhanced_sommerfeld_coefficient_mJ_per_K2_per_mol_of_atoms": 1.25, "density_g_per_cm3": 6.26, "volume_Å3_per_atom": 25.07, "magnetic_order": "none", "dimensions_of_bonding": 3, "is_polar": false, "nearest_neighbours_Å": {"Sc–In": 3.09, "Y–In": 3.25}, "neighbours": {"Y": "8 In at 3.25 Å, 1 Sc at 3.61 Å and 4 Y at 3.68 Å", "Sc": "8 In at 3.09 Å, 2 Y at 3.61 Å and 4 Sc at 3.68 Å", "In1": "8 Y at 3.25 Å and 4 In at 3.68 Å", "In2": "4 Sc at 3.09 Å, 4 Y at 3.25 Å and 5 In (1 at 3.32 and 4 at 3.68 Å)"}, "lowest_mixture_of_other_formulas": [{"formula": "YIn", "space_group": "Cmcm", "share_of_atoms": 0.667, "formation_energy_eV_per_atom": -0.621, "structure_is_by_analogy": true}, {"formula": "ScIn", "space_group": "P4/mmm", "share_of_atoms": 0.333, "formation_energy_eV_per_atom": -0.556, "structure_is_from": "the Materials Project"}], "energy_above_that_mixture_meV_per_atom": 31, "lower_form_from_a_second_start": {"space_group": "P4/mmm", "cell": {"a": 3.375, "c": 13.141}, "sites": [["Y", "2g", 0, 0, 0.3277], ["Sc", "1a", 0, 0, 0], ["In", "1d", 0.5, 0.5, 0.5], ["In", "2h", 0.5, 0.5, 0.1555]]}}, "structure": {"cell": {"a": 3.678, "c": 11.118}, "sites": [["Y", "2g", 0, 0, 0.3252], ["Sc", "1a", 0, 0, 0], ["In", "1d", 0.5, 0.5, 0.5], ["In", "2h", 0.5, 0.5, 0.1495]], "relaxed_in": "r²SCAN", "before_relaxation": {"source": "a calculated one from the Alexandria database", "space_group": "P4/mmm", "cell": {"a": 3.674, "c": 11.242}, "sites": [["Y", "2g", 0, 0, 0.3253], ["Sc", "1a", 0, 0, 0], ["In", "1d", 0.5, 0.5, 0.5], ["In", "2h", 0.5, 0.5, 0.1504]]}}, "notes_on_the_results": {"notes": ["Started from a learned potential's guess instead, DFT relaxes the crystal into another form, with space group P4/mmm and 24.95 Å³ per atom, which is 10 meV per atom lower, and which the energy above the hull doesn't count. That form is antiferromagnetic, with moments of up to 0.27 μB within atomic spheres.", "Neighbours in that form: Y has 8 In at 3.29 Å and 4 Y at 3.38 Å [cuboctahedron]. Sc has 8 In at 3.14 Å and 4 Sc at 3.38 Å [cuboctahedron]. In1 has 8 Y at 3.29 Å and 4 In at 3.38 Å [cuboctahedron]. In2 has 4 Sc at 3.14 Å, 4 Y at 3.29 Å and 4 In at 3.38 Å [cuboctahedron].", "The other values and the later notes are of the crystal, and not of that form.", "The YIn in the mixture lies 17 meV per atom below a measured form, which is in space group Pm-3m (COD 1539397).", "The relaxed crystal is itself among the listed phases, one from Alexandria.", "No lower state came from starting with parallel or opposed spins."]}, "run_times": {"relaxation_and_ground_state": ["The learned potential PET-MAD, first guess at the structure, which DFT may not use (6 atoms): 12 s on 4 vCPUs (Intel Xeon).", "r²SCAN single point, 29 runs: from 6 s (6 atoms, 64 k-points, spin-polarised) to 57 s (12 atoms, 128 k-points, spin-polarised, light settings) on 4 vCPUs (AMD EPYC), summing to 7.8 min.", "r²SCAN single point, 2 runs (spin-polarised): 10 s (12 atoms, 288 k-points) and 20 s (24 atoms, 64 k-points, light settings) on 16 vCPUs (AMD EPYC).", "r²SCAN relaxation, 2 runs (6 atoms): 9 s (588 k-points, 5 steps) and 17 s (256 k-points, spin-polarised, 6 steps) on 16 vCPUs (AMD EPYC).", "r²SCAN relaxation, 2 runs (6 atoms): 9 s (128 k-points, 3 steps) and 15 s (256 k-points, 4 steps) on 4 vCPUs (AMD EPYC).", "r²SCAN single point with band energies (6 atoms, 288 k-points, bands at 149 k-points): 19 s on 4 vCPUs (AMD EPYC).", "Together these used 50 vCPU-minutes."]}}